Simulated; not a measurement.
{"formula": "FeCo3", "space_group": "P4/nmm", "property": "plasma frequency and Fermi velocity", "method": {"name": "r²SCAN", "program": "The DFT code and BoltzTraP2 26.3.1", "known_error": "In our tests on 28 metals, its plasma frequencies missed the measured ones by 13% in the median and were mostly too high, most of all in the magnets Fe and FeSn, at 1.7 and 2.6 times the measured."}, "notes": ["BoltzTraP2 interpolated the bands from 1356 irreducible k-points. The sums over the Fermi surface are at 300 K, without spin–orbit coupling. The plasma frequency is Drude's, unscreened. All electrons are taken to have one mean free path λ, which isn't calculated. Correlations that make electrons heavier are left out.", "These are the figures of the magnetic order that is given, and can change much with that order.", "The remaining notes are on the crystal's structure and ground state.", "r²SCAN puts the magnetic metals Cr, Fe and Co too low in energy beside many of their compounds, so one that has been made can seem unstable, most of all where that element is among its competing phases.", "r²SCAN can give a metal moments that are too large, or that the real one lacks, and can choose the wrong order."], "values": {"plasma_frequency_eV": 7.14, "rms_fermi_velocity_1e5_m_per_s": 5.61, "resistivity_times_mean_free_path_1e-16_ohm_m2": 7.3, "lowest_plasma_frequency_eV": 6.82, "highest_plasma_frequency_eV": 7.29, "resistivity_times_mean_free_path_along_best_axis_1e-16_ohm_m2": 6.33, "resistivity_times_mean_free_path_along_worst_axis_1e-16_ohm_m2": 10.6, "spin_polarisation_of_current_percent": 67}, "structure": {"origin_choice": 2, "cell": {"a": 2.813, "c": 11.301}, "sites": [["Fe", "2c", 0.25, 0.25, 0.1879], ["Co", "2c", 0.25, 0.25, 0.4399], ["Co", "2c", 0.25, 0.25, 0.6863], ["Co", "2c", 0.25, 0.25, 0.9364]], "relaxed_in": "r²SCAN", "starting_structure": "a calculated one from the Alexandria database"}, "ground_state": {"method": "r²SCAN", "program": "dft", "energy_above_hull_meV_per_atom": 6, "magnetic_order": "ferromagnetic"}, "notes_on_the_results": {"notes": ["The plasma frequency is 7.29 eV in the ab plane and 6.82 along c, with a root mean square of 7.14.", "The resistivity times λ is 6.33 × 10⁻¹⁶ Ω m² in the ab plane and 10.6 along c, with a harmonic mean of 7.30.", "The mean plasma frequency is 6.52 eV for the majority spin and 2.90 eV for the minority spin, which add in squares. In these sums the two spins have 0.13 and 0.56 states per eV and atom, with root-mean-square velocities of 11.8 and 2.53 × 10⁵ m/s. With one relaxation time, the current's spin polarisation is 67%, in favour of the majority spin."]}, "run_times": {"this_property": ["r²SCAN single point with band energies, 11 runs (8 atoms, 972 k-points, spin-polarised): from 10 s (bands at 90 k-points) to 29 s (bands at 320 k-points) on 16 vCPUs, summing to 3.4 min.", "BoltzTraP2, band interpolation and Boltzmann transport, 4 runs (8 atoms): from 19 s (16 bands, 90 irreducible k-points) to 39 s (17 bands, 1,356 irreducible k-points) on 4 vCPUs (AMD EPYC), summing to 2.0 min.", "Together these used 63 vCPU-minutes."]}}